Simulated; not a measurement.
{"formula": "NaCuScCl5", "space_group": "C2/c", "property": "refractive index and optical absorption", "method": {"name": "r²SCAN by independent particles, moved to HSE06's gap, without excitons, local fields, phonons or spin–orbit coupling", "program": "dft", "known_error": "In our tests on 54 crystals with direct gaps over 1.2 eV, it missed the refractive index measured below the gap by 3% on average, while Abbe numbers were about a quarter too high, and absorption near the edge was often only half the measured."}, "notes": ["The onsets share the error of HSE06's gap. In our tests on 80 compounds of Cu or Ag, HSE06 missed the measured gap by 0.35 eV on average, and was usually too narrow.", "The remaining notes are on the crystal's structure and ground state.", "r²SCAN binds monovalent Cu in halides too weakly against divalent Cu and the metal, by 0.3 to 0.5 eV for each Cu atom in our tests against measurement. So it makes the real CuCl, CuBr and CuI unstable, and halides with less Cu too stable.", "r²SCAN puts Cu's and Ag's filled d levels too high, so such a compound's gap is typically 1 to 2 eV too narrow, and can close."], "values": {"refractive_index_at_long_wavelengths": 1.84, "electronic_permittivity": 3.38, "refractive_index_at_589_nm": 1.91, "refractive_index_at_589_nm_by_polarisation": {"at 18° from c": 1.84, "at 41° from a": 1.94, "along b": 1.96}, "birefringence_at_long_wavelengths": 0.084, "birefringence_at_589_nm": 0.118, "abbe_number": 13, "onset_of_direct_absorption_at_1_per_μm_eV": 3.29, "onset_above_band_gap_eV": 0.13, "onset_of_direct_absorption_at_10_per_μm_eV": 3.46, "direct_absorption_at_589_nm_per_μm": 0, "efficiency_of_an_ideal_solar_cell_0.5_μm_thick_by_direct_absorption_percent": 2.5}, "structure": {"cell": {"a": 8.002, "b": 11.24, "c": 9.289, "beta": 112.68}, "sites": [["Na", "4e", 0, 0.3681, 0.25], ["Cu", "4e", 0, 0.6926, 0.25], ["Sc", "4a", 0, 0, 0], ["Cl", "4e", 0, 0.0909, 0.25], ["Cl", "8f", 0.1362, 0.1899, 0.627], ["Cl", "8f", 0.1855, 0.4307, 0.9443]], "relaxed_in": "r²SCAN", "starting_structure": "a calculated one from the Alexandria database"}, "ground_state": {"method": "r²SCAN", "program": "dft", "energy_above_hull_meV_per_atom": 35, "magnetic_order": "none"}, "notes_on_the_results": {"notes": ["Every transition is moved up by 1.47 eV, which makes the least direct gap 3.16 eV, as in HSE06. That is also its band gap.", "The transition across r²SCAN's least direct gap, at Γ, is weak: its Kane energy 2|p|²/m is 0.04 eV, as a mean over polarisations. No transition at that point up to 3.0 eV higher has a mean Kane energy of 1 eV.", "Some polarisation reaches 1 per μm at 3.21 eV, and at 3.34 eV all of them do, a spread of 0.13 eV. The first polarisation lies at 6° from a and the last at 9° from c, 64° apart.", "Up to 10 eV, the mean ε₂, smoothed by 0.1 eV, has 5 peaks, of which the lowest in energy and the most prominent are 3.6 at 3.7 eV, 1.5 at 5.2 eV, 2.7 at 6.5 eV and 2.8 at 9.4 eV.", "Sunlight (AM1.5G) offers 1.2 mA/cm² above the band gap of 3.16 eV, of which a film 500 nm thick on a mirror, with no reflection at its front, absorbs 0.9. With only the radiative loss of a perfect absorber with that gap, a film's efficiency would be 2.5%."]}, "run_times": {"this_property": ["HSE06 single point with band energies (16 atoms, 24 k-points, bands at 2 k-points): 38 s on 16 vCPUs (Intel Xeon).", "r²SCAN single point with independent-particle optics (16 atoms, 45 k-points, 155 bands, k·p interpolation between the k-points): 1.9 min on 4 vCPUs (Intel Xeon).", "r²SCAN single point with independent-particle optics (16 atoms, 45 k-points, 1 k-point for the optics, 38 empty bands): 40 s on 4 vCPUs (Intel Xeon).", "Together these used 20 vCPU-minutes."]}}